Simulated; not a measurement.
{"formula": "SrCaMgSbAs", "space_group": "Cmc2_1", "property": "point defect", "of": {"defect": "O on As's site"}, "method": {"name": "HSE06 supercell at one k-point, with the atoms held where r²SCAN+rVV10 left them after a search in PBEsol, and corrected for its size", "program": "VASP 6.6.1, with our DFT code for the band gap and the permittivities, and pydefect 0.10.1 for the correction"}, "notes": ["Charges from +1 to −3 were calculated, in a supercell of 50 atoms whose images lie 11.7 Å apart. There, at one mean-value k-point, away from Γ, VASP relaxed 21 defect structures with PBEsol, and then, with r²SCAN+rVV10, the best at each charge that the defect held. A relaxation stops, often at its first step in the second functional, once it is predicted to gain under 4 meV more in the first or 8 meV in the second, and that gain is counted. One that runs out of steps may have up to 50 meV left. The size correction (after Kumagai and Oba) uses a static permittivity of 13.5 to 15.1 by axis.", "The remaining notes are on the crystal's structure and ground state.", "The gap in r²SCAN+rVV10 is typically 20 to 30% too narrow, by our tests.", "With spin–orbit coupling a gap in r²SCAN+rVV10 is usually too narrow, so it needn't be nearer the real one than the gap without."], "caution": "Some of these results are doubtful; see the notes after them.", "values": {"host_band_gap_eV": 1.56, "stable_charges": [1, 0, -1], "transition_levels": [{"charges": "+1/0", "above_valence_band_eV": 1.18, "below_conduction_band_eV": 0.38}, {"charges": "0/-1", "above_valence_band_eV": 1.35, "below_conduction_band_eV": 0.21}]}, "structure": {"cell": {"a": 4.494, "b": 17.094, "c": 7.605}, "sites": [["Sr", "4a", 0, 0.2106, 0], ["Ca", "4a", 0, 0.0344, 0.3557], ["Mg", "4a", 0, 0.4036, 0.1879], ["Sb", "4a", 0, 0.4348, 0.5639], ["As", "4a", 0, 0.1676, 0.5975]], "relaxed_in": "r²SCAN+rVV10", "starting_structure": "a calculated one from the Open Quantum Materials Database"}, "ground_state": {"method": "r²SCAN+rVV10", "program": "our DFT code", "energy_above_hull_meV_per_atom": 0, "magnetic_order": "none"}, "notes_on_the_results": {"notes": ["VASP then ran HSE06 on four of the defect's structures and on the perfect cell, with the atoms held. Those are the states that were stable in r²SCAN or might become so, and the hybrid hasn't tested any other charge. The valence-band top is the perfect cell's highest level, moved by r²SCAN's step from its k-point to the true top, and the gap of 1.6 eV is HSE06's by our DFT code. These values leave out spin–orbit coupling, which narrows the ground state's gap by 0.14 eV.", "As the Fermi level rises through the gap, the defect's charge goes from +1 to 0, then −1. (+1/0) lies 1.18 eV above the valence-band top and 0.38 eV below the conduction-band bottom. (0/−1) lies 1.35 eV above the valence-band top and 0.21 eV below the conduction-band bottom.", "Counting from the valence-band top, the study from r²SCAN+rVV10's energies, in the same gap, has (+1/0) at 1.11 eV; (0/−1) at 1.32 eV.", "At a charge of +1, it has 2 Mg at 2.04 Å, 1 Ca at 2.35 Å and 1 Sr at 3.06 Å, where As had 2 Mg at 2.65 Å, 1 Ca at 2.93 Å and 3 Sr at 3.15 Å (of which 2 Sr are now 4.14 Å away), and lies 1.0 Å off the site. At a charge of 0, with one unpaired electron and 47% of the atoms' spin on one O and two Sr, it has 2 Mg at 2.01 to 2.03 Å, 2 Ca at 2.29 to 2.42 Å and 1 Sr at 3.30 Å, where As had 2 Mg at 2.65 Å, 1 Ca at 2.93 Å and 3 Sr at 3.15 Å (of which 2 Sr are now 4.44 to 4.51 Å away), and lies 1.5 Å off the site. At a charge of −1, it has 1 Ca at 2.17 Å and 3 Sr at 2.42 to 2.47 Å, where As had 2 Mg at 2.65 Å, 1 Ca at 2.93 Å and 3 Sr at 3.15 Å (of which 1 Sr is now 5.35 Å away and 2 Mg are now 4.00 to 4.05 Å away), and lies 2.1 Å off the site, and one Ca atom has moved 0.7 Å towards the defect's site.", "At a charge of −1 it has moved so far that it is really an interstitial beside a vacancy. Only the nearest neighbours are listed, so longer bonds may be left out.", "The charge 0 is stable by only 0.09 eV, which is within this method's error, so it may not be stable at all."], "on_the_method": {"known_error": "Twenty donors' levels were 0.13 eV from measured ones on average, but the eight deeper than 0.1 eV were 0.3 off and the worst 1.2."}}, "run_times": {"this_property": ["Our DFT code, r²SCAN single point, 2 runs (10 atoms): 16 s (45 k-points) and 40 s (160 k-points) on 4 vCPUs (Intel Xeon).", "Our DFT code, r²SCAN single point with band energies, 2 runs (10 atoms, 45 k-points): 20 s (bands at 8 k-points) and 54 s (bands at 62 k-points) on 4 vCPUs (Intel Xeon).", "Our DFT code, HSE06 single point with band energies (10 atoms, 48 k-points, bands at 1 k-point): 2.4 min on 16 vCPUs (Intel Xeon).", "Our DFT code, r²SCAN single point with band energies (10 atoms, 80 k-points, bands at 4 k-points): 21 s on 4 vCPUs (Intel Xeon).", "Our DFT code, r²SCAN DFPT Γ-point phonons, permittivity and Born charges with their ground state (10 atoms, 80 k-points, further k-points of its own for the field's response): 56 s on 16 vCPUs (AMD EPYC).", "pydefect, finite-size charge corrections, 26 runs: 2 to 3 s each on 4 vCPUs, summing to 62 s.", "Its runs, timed or not, include those on the perfect crystal, and the semilocal search for the defect's structures."]}}